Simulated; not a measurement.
{"formula": "Na5AgAs2", "space_group": "P6_3/mmc", "property": "band gap under pressure", "method": {"name": "r²SCAN+rVV10, from cells of slightly less and more volume with the shape and atoms relaxed, at 0 K", "program": "dft", "known_error": "In our tests of r²SCAN on nine mostly stiff crystals without moments, the gap's dE/d ln V was on average 1.0 eV from the measured one and its dE/dP 7 meV per GPa, though a soft crystal's error per GPa can be many times that."}, "caution": "Some of these results are doubtful; see the notes after them.", "values": {"gap_slope_with_pressure_meV_per_GPa": 94.3, "gap_slope_with_log_volume_eV": -2.62, "least_direct_gap_slope_with_log_volume_eV": -2.62, "hydrostatic_bulk_modulus_GPa": 27.8}, "structure": {"cell": {"a": 5.061, "c": 17.833}, "sites": [["Na", "2c", "1/3", "2/3", 0.25], ["Na", "4e", 0, 0, 0.1353], ["Na", "4f", "1/3", "2/3", 0.0521], ["Ag", "2d", "1/3", "2/3", 0.75], ["As", "4f", "1/3", "2/3", 0.6121]], "relaxed_in": "r²SCAN+rVV10", "starting_structure": "a calculated one from the Alexandria database"}, "ground_state": {"method": "r²SCAN+rVV10", "program": "dft", "energy_above_hull_meV_per_atom": 34, "band_gap_eV": 0.72, "magnetic_order": "none"}, "notes_on_the_results": {"notes": ["With 2% less and more volume (steps of 0.02 in ln V), and the shape and atoms relaxed, the pressure changes by +0.58 and −0.53 GPa, which is a bulk modulus of 27.8 GPa. Each 1% of volume changes a by 0.35% and c by 0.30%.", "The r²SCAN+rVV10 gap changes by +53 meV when squeezed and by −52 meV when stretched, so dE/d ln V is −2.62 eV and dE/dP is 94.3 meV per GPa.", "The gap stays direct, so the least direct gap has nearly the same slope.", "In this method a strain lowers the structure's energy, so it is mechanically unstable, and these results are for it with its symmetry kept.", "The remaining notes are on the crystal's structure and ground state.", "At its size, the gap in r²SCAN+rVV10 is typically 20 to 40% too narrow, by our tests, and can be under half the real one."]}, "run_times": {"this_property": ["r²SCAN+rVV10 relaxation in a fixed cell, 5 runs (16 atoms, 192 k-points): from 7 s (1 step) to 29 s (4 steps) on 16 vCPUs, summing to 74 s.", "r²SCAN+rVV10 single point with band energies, 3 runs (16 atoms, 72 k-points, bands at 14 k-points): 21 to 57 s each on 4 vCPUs (Intel Xeon), summing to 99 s.", "Together these used 26 vCPU-minutes."]}}